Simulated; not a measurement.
{"formula": "Ca8Sb5Te", "space_group": "I-4", "property": "orbital make-up of the electronic states", "method": {"name": "r²SCAN+rVV10, with Löwdin's projections of the states", "program": "our DFT code", "known_error": "In our tests on 61 crystals, our DFT code and VASP agreed within 0.05 eV on a centre and 1 point on a share nine times in ten, but another choice of orbitals often changes a share by 10 to 60% of itself, and typically moves a centre by 0.1 eV, or by 0.3 for an early metal's d and 0.7 for a metal's p."}, "notes": ["Our DFT code projects the states on free atoms' orbitals, made orthogonal by Löwdin's method, and our own script averages over energy, so counts and shares are approximate.", "A shell's centre is the mean energy of the middle 80% of its filled states, over all its element's atoms, and its marks are the means around their 10% and 90% points. Its count includes its share of the bonds, so a formally empty shell has one too.", "Energies are from the Fermi level, and states are counted down to −17 eV. A shell may have gaps between its marks, so its centre is a mean and needn't be a level. Weight in a distant band can pull a mark far out, and the centre too.", "Densities of states are of both spins, and are converged to about 5%, except beside narrow peaks and in dips. Those at the Fermi level are averaged over about 0.1 eV, so beside a steep edge they take in its tail.", "The rest of the states lies in shells that aren't named, such as most elements' outer s, or in no orbital, as between the atoms. Most metals' empty p shells aren't projected on, so their neighbours' counts and shares take in part of that weight.", "The empty d shell of Ca is projected on for the shares, and not for the counts.", "The d shell of Ca is wide enough to take in part of the neighbours' states, so its weight at the Fermi level can be too high.", "These states are calculated without spin–orbit coupling, which would split Sb 5p and Te 5p."], "values": {"filled_shells": {"Sb 5s": {"electrons_per_atom": 1.8, "centre_eV": -8.21, "lower_mark_eV": -8.6, "upper_mark_eV": -7.2}, "Sb 5p": {"electrons_per_atom": 4.9, "centre_eV": -1.26, "lower_mark_eV": -2.6, "upper_mark_eV": -0.3}, "Te 5s": {"electrons_per_atom": 1.9, "centre_eV": -11.04, "lower_mark_eV": -11.1, "upper_mark_eV": -10.4}, "Te 5p": {"electrons_per_atom": 5.3, "centre_eV": -2.67, "lower_mark_eV": -3.3, "upper_mark_eV": -1.1}}, "states_at_the_fermi_level_per_eV_per_atom": 0.45, "mean_states_per_eV_per_atom_in_ranges_from_the_fermi_level": {"−1.5 to 0 eV": 0.87, "−0.3 to 0 eV": 0.7, "0 to 0.3 eV": 0.22, "0 to 1.5 eV": 0.048}, "shares_at_the_fermi_level_percent": {"Sb 5p": 71, "Ca 3d": 24, "Te 5p": 2, "the rest": 3}, "states_at_the_fermi_level_per_eV_per_atom_of_its_element": {"Ca 3d": 0.19, "Sb 5s": 0.003, "Sb 5p": 0.89, "Te 5s": 0.003, "Te 5p": 0.13}}, "structure": {"cell": {"a": 9.424, "c": 9.438}, "sites": [["Ca", "8g", 0.0729, 0.1736, 0.3004], ["Ca", "8g", 0.0758, 0.3226, 0.9436], ["Sb", "2a", 0, 0, 0], ["Sb", "8g", 0.1275, 0.2511, 0.622], ["Te", "2c", 0, 0.5, 0.25]], "relaxed_in": "r²SCAN+rVV10", "starting_structure": "a calculated one from the Alexandria database"}, "ground_state": {"method": "r²SCAN+rVV10", "program": "our DFT code", "energy_above_hull_meV_per_atom": 12, "magnetic_order": "none"}, "notes_on_the_results": {"notes": ["Within 1.5 eV of the Fermi level the density of states, per eV and atom and averaged over about 0.1 eV, is highest (1.11) at −0.90 eV. It stays above half of that from −2.38 to −0.03 eV, which reaches beyond those 1.5 eV. Within 1.5 eV of the Fermi level it is lowest (0.000) at +1.20 eV.", "The remaining notes are on the crystal's structure and ground state.", "The ground state's Fermi level lies about 0.5 eV below a gap of about 1.4 eV, with 1 hole between them for every 14 atoms."]}, "run_times": {"this_property": ["Our DFT code, r²SCAN+rVV10 single point with density of states, 2 runs (14 atoms, 6×6×6 k-mesh, 10×10×10 k-mesh for the density of states): 97 to 99 s each on 16 vCPUs (AMD EPYC).", "Of these, the runs added for the analysis of the shells (methods run: r²SCAN+rVV10) used 26 vCPU-minutes.", "Of these, the runs added for the analysis of the Fermi level (methods run: r²SCAN+rVV10) used 26 vCPU-minutes.", "A calculation may also rest on runs that weren't added for it."]}}